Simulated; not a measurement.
{"formula": "Sr2CoAuN", "space_group": "P4/mmm", "property": "Bader charges", "method": {"name": "r²SCAN, with Bader's analysis of the density", "program": "our DFT code", "known_error": "In our tests on over 100 crystals, our DFT code's and VASP's mean charges of an element differed by 0.01 e in the median, and by about 0.3 e at most, in perchlorates, where our DFT code's match a calculation with all the electrons."}, "notes": ["A Bader charge is not an oxidation state: in a salt it's usually smaller, and in an alloy it also counts how the atoms share the space.", "Our own script averages the atoms' charges, and gives any maximum of the density on a bond between two like atoms of a non-metal or metalloid to those atoms.", "Electrons between the atoms, as in an electride, count as an atom's unless the density has a maximum there.", "The values leave out spin–orbit coupling.", "The remaining notes are on the crystal's structure and ground state.", "r²SCAN can give a metal moments that are too large, or that the real one lacks, and can choose the wrong order."], "values": {"mean_charges_e": {"Sr": 1.36, "Co": 0.11, "Au": -1.29, "N": -1.55}, "mean_basin_volumes_Å3": {"Sr": 18.3, "Co": 18.9, "Au": 34.1, "N": 14.6}}, "structure": {"cell": {"a": 5.404, "c": 3.571}, "sites": [["Sr", "2e", 0, 0.5, 0.5], ["Co", "1a", 0, 0, 0], ["Au", "1c", 0.5, 0.5, 0], ["N", "1b", 0, 0, 0.5]], "relaxed_in": "r²SCAN", "starting_structure": "a calculated one from the Open Quantum Materials Database"}, "ground_state": {"method": "r²SCAN", "program": "our DFT code", "energy_above_hull_meV_per_atom": 35, "magnetic_order": "antiferromagnetic"}, "run_times": {"this_property": ["Our DFT code, r²SCAN single point with Bader charges (10 atoms, 512 k-points, spin-polarised): 28 s on 16 vCPUs (AMD EPYC)."]}}